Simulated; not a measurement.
{"formula": "Ti3ReRh2", "space_group": "P4/mmm", "property": "optical response and colour of a metal", "method": {"name": "r²SCAN", "program": "dft", "known_error": "In our tests on 21 metals, its reflectance near 633 nm missed the measured one by 4 percentage points in the median, but by 19 to 28 in copper, TiN and AuAl₂, and in an earlier test by 38 in VN."}, "notes": ["The spectrum is that of independent particles, without local fields or spin–orbit coupling. The free electrons' damping isn't calculated, but taken as 0.1 eV. The transitions between bands are smeared by 0.1 eV, and their lifetimes, which would smooth peaks and dips, are left out.", "A reflectance is a flat surface's at normal incidence, and the colour is that of its mirror reflection in daylight. They and ε are means over polarisations. The film is free-standing and has that mean ε, and the sunlight is AM1.5G. The sphere is far smaller than the wavelength, and a value for a range is a mean over photon energy.", "The lowest plasmon is taken as the first energy at which ε₁ rises through zero with an ε₂ under 2, or under 5 if that zero is sharp. The strongest peak of energy loss can lie far higher. Over 8 eV ε₁ often grazes zero, so the plasmon can be many eV wide, and another zero could have counted. Its energy hasn't been tested against measurement."], "values": {"unscreened_plasma_energy_of_free_electrons_eV": 4.3, "least_unscreened_plasma_energy_over_polarisations_eV": 3.28, "polarisation_of_plasmon_and_onset": "across c", "lowest_plasmon_eV": 12.23, "interband_onset_eV": null, "reflectance_percent": {"450 nm": 53, "550 nm": 57, "633 nm": 55, "650 nm": 55}, "permittivity_at_633_nm": {"ε1": 9.8, "ε2": 29}, "interband_ε2": {"0.5 eV": 42, "0.75 eV": 32, "1 eV": 28, "1.25 eV": 27, "1.5 eV": 31, "2 eV": 29, "3 eV": 22, "5 eV": 14}, "colour_CIELAB": {"L*": 80, "a*": -2, "b*": 4, "C*": 4}, "sunlight_absorbed_by_an_opaque_piece_percent": 43, "daylight_through_a_10_nm_film_percent": 15, "width_of_hyperbolic_range_eV": 0.0, "absorption_of_a_small_sphere_in_water_um2_per_um3": {"400 to 700 nm": 9.6, "700 to 1350 nm": 4.0}, "mean_interband_ε2_from_800_to_2500_nm": 30}, "structure": {"cell": {"a": 3.112, "c": 9.176}, "sites": [["Ti", "1a", 0, 0, 0], ["Ti", "2g", 0, 0, 0.3381], ["Re", "1d", 0.5, 0.5, 0.5], ["Rh", "2h", 0.5, 0.5, 0.1618]], "relaxed_in": "r²SCAN", "starting_structure": "a calculated one from the Alexandria database"}, "ground_state": {"method": "r²SCAN", "program": "dft", "energy_above_hull_meV_per_atom": 6, "magnetic_order": "none"}, "notes_on_the_results": {"notes": ["The free electrons' plasma energy is 4.30 eV (4.7 across c and 3.3 along c). The plasmon is given for light polarised across c, where the crystal conducts best. That polarisation's ε₁ first rises through zero at 0.93 eV, but with an ε₂ of 30 that is too damped to count as a plasmon. The lowest zero that is sharp, or has little loss, is the plasmon at 12.23 eV.", "Up to 8 eV, the mean ε₂ of the transitions between bands has a local peak of 26 at 3.9 eV. For light polarised across c, the ε₂ of the transitions between bands is already over 1 at 0.3 eV, the lowest energy that is looked at, so no onset is given. A clear window, in which it stays under 1 just above the plasmon, is looked for only where the plasmon lies under 5 eV.", "At 633 nm, depending on the polarisation, it reflects 55% across c and 57% along c, a contrast of 2 points.", "The absorption of a small sphere of it in water has no strong, clear peak between 0.5 and 5 eV, but rises to 34 μm² per μm³ by 5 eV. The sphere's plasmon needs ε₁ near −3.5 and a small ε₂.", "From 2.38 eV to 2.77 eV, ε₁ is negative for one polarisation and positive for another, and that is the widest of several such stretches. But to count as hyperbolic it has to be larger in size than ε₂ in both, and no such range is 0.05 eV wide. Within that stretch it comes nearest at 2.52 eV, where ε is 5.8 + 20i across c and −2.7 + 26i along c."]}, "run_times": {"this_property": ["r²SCAN single point with independent-particle optics (6 atoms, 726 k-points, 363-point k-mesh for the optics, 104 bands, k·p interpolation between the k-points): 54 s on 4 vCPUs (Intel Xeon)."]}}